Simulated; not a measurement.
{"property": "formation energy and charge levels of a defect in a 2D semiconductor or insulator", "host": "monolayer WS₂ (2H)", "formula": "WS2", "defect": "Ta on a site of W beside an adatom of H", "symbol": "Ta_W–H_ad", "series": ["Atoms on a site of W, beside an adatom of H, in monolayer WS₂, with what is put in changing", "Monolayers with Ta on the site of a cation beside H as an adatom, with the host changing"], "method": "Plane-wave PAW DFT in our DFT code, on a free-standing monolayer that repeats only in its plane, with no symmetry and no vibrations. r²SCAN+rVV10 made 112 rough relaxations in a cell of 48 sites at one k-point, from different sites, remade bonds, random moves and net spins, and from the lowest neutral shapes among 120 relaxations in the learned potential PET-MAD and in another. r²SCAN+rVV10 relaxed the lowest few at each charge in the main cell of 108 sites at Γ, and HSE06, which has no dispersion here, relaxed the lowest few of those, and each charge's shape at the next. r²SCAN+rVV10 also tried HSE06's lowest. rev-vdW-DF2 relaxed only r²SCAN+rVV10's lowest, or failing that HSE06's. Each of these three functionals has its own lattice, which is held. Forces were brought under 0.025 eV/Å. The charges from −2 to +2 were tried. The screened hybrid is a single point on HSE06's structure. It is r²SCAN with a share of exact exchange that follows the sheet's calculated screening, from 7% at short range to 100% at long range. Spin–orbit coupling is only in the values that name it, which are single points with any moment along the normal. Each listed charge's lowest state in the main cell was tested by our DFT code's search for lower electronic states. A charged cell is corrected to a lone defect by our own form of the dielectric-slab correction (after Komsa and others, Phys. Rev. X 4, 031044), with r²SCAN+rVV10's static polarisabilities and the far atoms' potentials.", "lab_check_and_known_error": "This kind missed its lab check for levels, sites and ionisation energies, and passed it for the type of doping. The levels were measured by tunnelling in Mo and W dichalcogenides on substrates, while these sheets are free, and are themselves uncertain by 0.1 to 0.35 eV. With spin–orbit shifts added, HSE06's one-electron levels missed 21 measured depths by 0.30 eV on average (14% of the gap, against a mark of 10%), mostly by being shallower, and ordered 87% of clearly different pairs rightly. Its charge transition levels missed 12 by 0.29 eV (15%), the screened hybrid's by 0.27 (14%), and both ordered only 55% rightly. HSE06 had the measured type of doping in 24 of 26 cases, and the site, shape or spin in 10 of 14, some of them measured on thicker crystals, and two hosts' ionisation energies missed by 3% on average. Before doubtful measurements were set aside those were 25 of 29, 10 of 15 and, for three hosts, 6%. No formation energy was checked against a measurement. In r²SCAN+rVV10, and mostly in Mo and W dichalcogenides, a cell about twice as large moved formation energies and levels by 0.02 eV on average (under 1% of the mean energy or gap), though a shallow carrier's can move by 0.2. In that functional VASP repeated 49 formation energies to 0.02 eV on average (0.7% of their mean size), and 99 levels to under 0.01 eV (0.3% of the gap). In 59 cases from across this kind, a search with three times the starts found an HSE06 state that was over 0.1 eV lower (4% of a typical gap) at 10 of 195 charges, by up to 0.85 eV, though at none in a Mo or W dichalcogenide.", "definitions": "A defect counts as named while its guests stay near their sites and no other atom leaves its own by most of a bond. Other defects of the same atoms, such as swaps, weren't searched in full. Charge transition levels are thermodynamic, between the lowest shapes and spins found at each charge, and include the weakly screened energy of charging a sheet in vacuum. Of the band gaps, only the screened hybrid's and G₀W₀'s have that energy too, so a level just beyond another method's edge (a negative depth) can be inside a free sheet's gap. The screened hybrid's depths can be a few tenths of an eV too large, as its gap is mostly wider than G₀W₀'s and lacks spin–orbit coupling. A substrate or a dielectric would narrow the gap, and make donors and acceptors shallower. A carrier spreads over the cell if its mean weight on the outer half of the atoms is over 60% of that on all. A charge that is only such a carrier isn't counted, and a method that doesn't hold a charge has no value for its levels. A defect that is positive at mid-gap acts as a donor, and one that is negative as an acceptor, while a neutral one may still be a deep trap. There two charges are given where a level lies within 0.1 eV, and a neutral defect's spread carrier counts as given up. The screening length is 2π times the in-plane polarisability. One-electron levels are Kohn–Sham eigenvalues above that method's valence band, aligned by the far atoms with no charge correction. They're among the ten bands on either side of the last filled one, less those that spread over the cell. Without spin or spin–orbit coupling each holds two electrons. HSE06's solid reservoirs have r²SCAN+rVV10's cells, which are scaled to its own minimum unless they hold layers, chains or molecules. In a limit that is rich in one of the host's elements, the monolayer sets the other's, and no further compound is considered. A method in which the monolayer is unstable against its elements has no such limits. Heights count from the bent sheet, and nearest atoms are in Å from the defect's middle, with z along the normal. Moments are Hirshfeld's. A small v is a vacancy.", "notes": ["In HSE06 and r²SCAN+rVV10 neutral Ta_W–H_ad is metastable, since the same atoms are lower as another defect, which is described at the end. No barrier between them was calculated, and no other neutral value is of that form.", "At the charge +2, r²SCAN+rVV10 didn't hold a further hole at the defect.", "At the charge +1, HSE06 didn't hold a further hole at the defect.", "In HSE06 the level to the charge -2 lies well inside the conduction band, and isn't listed.", "In HSE06 the charge -1 is stable over less than 0.15 eV, which is within the method's error."], "host_values": {"lattice_constants_Å": {"HSE06": [3.159], "r²SCAN+rVV10": [3.17], "rev-vdW-DF2": [3.173]}, "bonds_in_HSE06_Å": {"W–S": [2.4]}, "band_gap_eV": {"HSE06": 2.36, "screened hybrid": 2.93, "r²SCAN+rVV10": 1.97, "rev-vdW-DF2": 1.86, "r²SCAN+rVV10 with spin–orbit coupling": 1.71, "G₀W₀ from r²SCAN, on HSE06's structure": 2.7}, "valence_band_from_the_vacuum_eV": {"HSE06": -6.11, "screened hybrid": -6.43, "r²SCAN+rVV10": -5.95, "rev-vdW-DF2": -5.93, "r²SCAN+rVV10 with spin–orbit coupling": -5.72}, "static_screening_length_in_r²SCAN+rVV10_Å": 37.7, "formation_energy_eV_per_formula_unit": {"HSE06": -2.74, "r²SCAN+rVV10": -2.55, "rev-vdW-DF2": -2.49}}, "formation_energy_when_neutral_eV": {"caution": "Some of these results are doubtful; see the notes after them.", "from bcc Ta, H₂ gas and bcc W": {"HSE06": -0.31, "r²SCAN+rVV10": -0.27, "rev-vdW-DF2": -0.05}, "on the two limits": "They are lower bounds, since a guest's own compounds with the host's elements may form first, which can raise them by several eV.", "W-rich, with Ta from bcc Ta and H from H₂ gas": {"HSE06": -0.31, "r²SCAN+rVV10": -0.27, "rev-vdW-DF2": -0.05}, "S-rich, with Ta from bcc Ta and H from H₂ gas": {"HSE06": -3.06, "r²SCAN+rVV10": -2.82, "rev-vdW-DF2": -2.54}, "notes_on_the_results": {"caution": ["At the charge 0 the same atoms were 0.3 eV lower as another defect, in HSE06, which isn't counted."]}}, "energy_to_part_it_into_its_two_neutral_defects_eV": {"HSE06": 1.74, "r²SCAN+rVV10": 1.57, "rev-vdW-DF2": 1.52}, "charge_with_the_Fermi_level_at_mid_gap": {"HSE06": "0", "screened hybrid": "0", "r²SCAN+rVV10": "0", "rev-vdW-DF2": "0"}, "charges_stable_within_the_gap": {"HSE06": [0, -1], "screened hybrid": [0, -1]}, "charge_transition_levels": [{"transition": "(0/-1)", "caution": "Some of these results are doubtful; see the notes after them.", "from_the_vacuum_eV": {"HSE06": -3.77, "screened hybrid": -3.85, "r²SCAN+rVV10": -3.86, "rev-vdW-DF2": -3.95, "r²SCAN+rVV10 with spin–orbit coupling": -3.87}, "above_the_valence_band_eV": {"HSE06": 2.34, "screened hybrid": 2.58, "r²SCAN+rVV10": 2.09, "rev-vdW-DF2": 1.98, "r²SCAN+rVV10 with spin–orbit coupling": 1.85}, "below_the_conduction_band_eV": {"HSE06": 0.02, "screened hybrid": 0.34, "r²SCAN+rVV10": -0.12, "rev-vdW-DF2": -0.12, "r²SCAN+rVV10 with spin–orbit coupling": -0.14}, "notes_on_the_results": {"caution": ["At the charge 0 the same atoms were 0.3 eV lower as another defect, in HSE06, which isn't counted. At the charge -1 the same atoms were 0.2 eV lower as another defect, in r²SCAN+rVV10's rough search, which isn't counted."]}}], "agreement_of_the_methods": "HSE06, r²SCAN+rVV10 and rev-vdW-DF2 agree on the sign of the formation energy from the elements, and span 0.26 eV, or 84% of the largest. HSE06, screened hybrid, r²SCAN+rVV10 and rev-vdW-DF2 agree on its charge at mid-gap. From the vacuum, the 4 functionals' (0/-1) levels span 0.18 eV, or 8% of HSE06's gap.", "states": [{"charge": 0, "method": "HSE06", "net_spin_μB": 0, "structure": "One Ta lies 0.06 Å sideways from a site of W, with 6 S at 2.42 (×5) and 2.45 Å and 6 W at 3.13 (×2), 3.18 (×2) and 3.27 (×2) Å. One H lies 1.25 Å beyond the sheet's outer plane of atoms, in line with a site of S along the normal, with 1 S at 1.35 Å. The Ta and the H are 3.51 Å apart.", "Bader_charges_e": ["Ta +1.82", "H +0.09"], "one_electron_levels_in_the_gap_eV": {"HSE06": [], "r²SCAN+rVV10 with spin–orbit coupling": []}, "nearest_atoms": ["Ta 0.91 0.52 0.00", "H -0.91 -0.52 2.81", "S -0.76 -0.44 1.48", "S -0.75 -0.43 -1.52", "S 0.86 2.37 -1.57", "S 2.48 -0.44 -1.57", "S 0.86 2.38 1.58", "S 2.49 -0.44 1.58", "W 4.04 0.49 0.01", "W 2.44 3.25 0.01", "W -0.74 3.25 0.01", "W 2.44 -2.26 0.01", "W -2.36 0.52 0.01", "W -0.73 -2.31 0.01", "S -2.33 -3.18 1.57", "S -3.92 -0.42 1.57", "S 0.87 -3.18 1.57", "S -2.32 2.34 1.57"], "next_states_found": [{"higher_by_eV": {"HSE06": 0.16}, "net_spin_μB": 0, "structure": "One Ta lies on a site of W, with 1 H at 2.00 Å, 6 S at 2.43 (×3), 2.46 (×2) and 2.62 Å and 6 W at 3.17 (×4) and 3.19 (×2) Å. One H lies 1.90 Å along the normal and 0.59 Å sideways from a site of W, with 1 S at 1.44 Å and 1 Ta at 2.00 Å. The Ta and the H are 2.00 Å apart."}]}, {"charge": -1, "method": "HSE06", "net_spin_μB": 1, "structure": "One Ta lies on a site of W, with 6 S at 2.43 (×5) and 2.49 Å and 6 W at 3.18 (×5) and 3.23 Å. One H lies 1.12 Å beyond the sheet's outer plane of atoms, leaning from its nearest atom, with 1 S at 1.39 Å. The Ta and the H are 3.13 Å apart.", "largest_moments_μB": ["W 0.55", "S 0.13", "H 0.10"], "Bader_charges_e": ["Ta +1.82", "H +0.01"], "one_electron_levels_in_the_gap_eV": {"HSE06": ["0.03: up, filled, 48% on W, 42% on S, 10% on Ta", "0.95: up, filled, 50% on W, 37% on S, 11% on H", "0.06: down, filled, 49% on W, 41% on S, 9% on Ta", "2.28: down, empty, 50% on W, 38% on S, 10% on H"], "r²SCAN+rVV10 with spin–orbit coupling": ["0.82: filled", "1.60: empty"]}, "charge_correction_eV": 0.77, "nearest_atoms": ["Ta 0.32 0.77 0.06", "H -0.32 -0.77 2.71", "S -1.19 -0.23 1.77", "S -1.28 -0.16 -1.52", "S 0.32 2.62 -1.55", "S 1.91 -0.15 -1.54", "S 0.31 2.65 1.60", "S 1.95 -0.16 1.60", "S 0.33 -2.91 1.58", "W -1.26 -1.98 0.06", "W -1.28 3.52 0.00", "W 1.90 3.52 0.02", "W 3.49 0.77 0.02", "W 1.90 -1.98 0.03", "W -2.91 0.80 -0.07", "S -2.87 -2.89 1.59"], "next_states_found": [{"higher_by_eV": {"HSE06": 0.0}, "net_spin_μB": 1, "structure": "One Ta lies on a site of W, with 6 S at 2.44 Å and 6 W at 3.17 Å. One H lies 1.09 Å beyond the sheet's outer plane of atoms, leaning from its nearest atom, with 1 S at 1.40 Å. The Ta and the H are 3.64 Å apart."}]}], "lowest_neutral_shapes_of_the_search": [{"method": "r²SCAN+rVV10, roughly, in the small cell", "above_the_lowest_eV": 0.0, "net_spin_μB": 0, "structure": "One Ta lies 0.06 Å sideways from a site of W, with 6 S at 2.43 (×3), 2.44 (×2) and 2.46 Å and 6 W at 3.14 (×2), 3.18 (×2) and 3.28 (×2) Å. One H lies 1.26 Å beyond the sheet's outer plane of atoms, in line with a site of S along the normal, with 1 S at 1.36 Å. The Ta and the H are 3.52 Å apart."}, {"method": "r²SCAN+rVV10, roughly, in the small cell", "above_the_lowest_eV": 0.16, "net_spin_μB": 0, "structure": "One Ta lies on a site of W, with 1 H at 1.99 Å, 6 S at 2.43 (×3), 2.47 (×2) and 2.62 Å and 6 W at 3.19 Å. One H lies 1.89 Å along the normal and 0.58 Å sideways from a site of W, with 1 S at 1.45 Å and 1 Ta at 1.99 Å. The Ta and the H are 1.98 Å apart."}, {"method": "r²SCAN+rVV10, roughly, in the small cell", "above_the_lowest_eV": 0.38, "net_spin_μB": 0, "structure": "One Ta lies on a site of W, with 6 S at 2.44 (×4), 2.45 and 2.47 Å and 6 W at 3.17 (×2), 3.19 (×2), 3.20 and 3.23 Å. One H lies 0.31 Å beyond the sheet's outer plane of atoms, with 1 S at 1.44 Å and 1 W at 1.96 Å. The Ta and the H are 3.39 Å apart."}], "the_same_neutral_atoms_as_another_defect": {"lower_by_eV": {"HSE06": 0.35, "r²SCAN+rVV10": 0.42}, "method": "HSE06", "net_spin_μB": 0, "structure": "One Ta lies on a site of W, with 1 H at 1.92 Å, 6 S at 2.42 (×2) and 2.47 (×4) Å and 6 W at 3.14 (×2), 3.19 (×2) and 3.23 (×2) Å. One H lies in the sheet's middle plane, in a hollow, with 2 W at 1.84 Å and 1 Ta at 1.92 Å. The Ta and the H are 1.92 Å apart."}, "run_times": ["r²SCAN+rVV10 single point in our DFT code (48 atoms): 13 s on 4 vCPUs (AMD EPYC).", "r²SCAN+rVV10 rough relaxations of the search, up to eight in turn, in our DFT code, 20 runs (49 atoms): 100 to 2,752 s each on 4 vCPUs (AMD EPYC, Intel Xeon).", "relaxations with a learned potential, and not DFT (49 atoms): 12 s on one shared H100.", "relaxations with the learned potential PET-MAD, and not DFT (49 atoms): 153 s on 16 vCPUs (AMD EPYC).", "r²SCAN+rVV10 single point in our DFT code, 5 runs (108 to 109 atoms): 25 to 55 s each on 16 vCPUs (AMD EPYC, Intel Xeon).", "r²SCAN+rVV10 relaxation in our DFT code, 13 runs (109 atoms): 64 to 456 s each on 16 vCPUs (AMD EPYC, Intel Xeon).", "HSE06 single point in our DFT code (108 atoms): 15 s on one H200.", "HSE06 relaxation in our DFT code, 4 runs (109 atoms): 132 to 394 s each on 16 vCPUs (AMD EPYC, Intel Xeon).", "HSE06 relaxation in our DFT code, 5 runs (109 atoms): 23 to 32 s each on one H100.", "r²SCAN+rVV10 search for a lower electronic state in our DFT code, 4 runs (109 atoms): 383 to 442 s each on 16 vCPUs (AMD EPYC, Intel Xeon).", "HSE06 search for a lower electronic state in our DFT code, 3 runs (109 atoms): 35 to 47 s each on one H200.", "HSE06 relaxation in our DFT code, 2 runs (109 atoms): 15 to 24 s each on one H200.", "screened hybrid single point in our DFT code (108 atoms): 26 s on one H100.", "screened hybrid single point with a search for a lower electronic state in our DFT code, 2 runs (109 atoms): 37 to 86 s each on one H200.", "rev-vdW-DF2 single point in our DFT code (108 atoms): 22 s on 16 vCPUs (AMD EPYC).", "rev-vdW-DF2 relaxation with a search for a lower electronic state in our DFT code, 3 runs (109 atoms): 68 to 311 s each on 16 vCPUs (Intel Xeon).", "r²SCAN+rVV10 spin–orbit single point in our DFT code (108 atoms): 12 s on one H200.", "r²SCAN+rVV10 spin–orbit single point with a search for a lower electronic state in our DFT code, 2 runs (109 atoms): 16 to 29 s each on one H200.", "HSE06 search for a lower electronic state in our DFT code (109 atoms): 39 s on one H100.", "HSE06 search for a lower electronic state in our DFT code (109 atoms): 1,267 s on 32 vCPUs (Intel Xeon).", "screened hybrid single point with a search for a lower electronic state in our DFT code (109 atoms): 1,423 s on 32 vCPUs (Intel Xeon).", "r²SCAN+rVV10 spin–orbit single point with a search for a lower electronic state in our DFT code (109 atoms): 213 s on 32 vCPUs (Intel Xeon)."]}